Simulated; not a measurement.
{"formula": "Ce2Mg17Ru4", "space_group": "I-42m", "property": "orbital make-up of the electronic states", "method": {"name": "r²SCAN, with Löwdin's projections of the states", "program": "our DFT code", "known_error": "In our tests on 61 crystals, our DFT code and VASP agreed within 0.05 eV on a centre and 1 point on a share nine times in ten, but another choice of orbitals often changes a share by 10 to 60% of itself, and typically moves a centre by 0.1 eV, or by 0.3 for an early metal's d and 0.7 for a metal's p."}, "notes": ["Our DFT code projects the states on free atoms' orbitals, made orthogonal by Löwdin's method, and our own script averages over energy, so counts and shares are approximate.", "A shell's centre is the mean energy of the middle 80% of its filled states, over all its element's atoms, and its marks are the means around their 10% and 90% points. Its count includes its share of the bonds, so a formally empty shell has one too.", "Energies are from the Fermi level, and states are counted down to −12 eV, or −17 for Ce 5d. A shell may have gaps between its marks, so its centre is a mean and needn't be a level. Weight in a distant band can pull a mark far out, and the centre too.", "Densities of states are of both spins, and are converged to about 5%, except beside narrow peaks and in dips. Those at the Fermi level are averaged over about 0.1 eV, so beside a steep edge they take in its tail.", "The d shell of Ce is wide enough to take in part of the neighbours' states, so its weight in the filled states and at the Fermi level can be too high.", "These states are calculated without spin–orbit coupling, which would split Ce 4f.", "The remaining notes are on the crystal's structure and ground state.", "r²SCAN leaves the 4f electron of trivalent Ce at the Fermi level, which can make an insulator a metal. A partly filled 4f shell has several states in r²SCAN, and a calculation can end in one that is up to 0.1 eV per atom above the lowest."], "caution": "Some of these results are doubtful; see the notes after them.", "values": {"filled_shells": {"Ce 5d": {"electrons_per_atom": 3.0, "centre_eV": -2.71, "lower_mark_eV": -3.9, "upper_mark_eV": -0.6}, "Ce 4f": {"electrons_per_atom": 1.3, "centre_eV": -1.57, "lower_mark_eV": -2.6, "upper_mark_eV": -0.3}, "Ru 4d": {"electrons_per_atom": 7.8, "centre_eV": -2.31, "lower_mark_eV": -3.5, "upper_mark_eV": -1.2}}, "states_at_the_fermi_level_per_eV_per_atom": 0.44, "mean_states_per_eV_per_atom_in_ranges_from_the_fermi_level": {"−1.5 to 0 eV": 0.5, "−0.3 to 0 eV": 0.45, "0 to 0.3 eV": 0.37, "0 to 1.5 eV": 0.82}, "shares_at_the_fermi_level_percent": {"Ru 4d": 14, "Ce 4f": 9, "Ce 5d": 9, "the rest": 68}, "states_at_the_fermi_level_per_eV_per_atom_of_its_element": {"Ce 5d": 0.46, "Ce 4f": 0.48, "Ru 4d": 0.35}}, "structure": {"cell": {"a": 9.832, "c": 10.036}, "sites": [["Ce", "4e", 0, 0, 0.3545], ["Mg", "2a", 0, 0, 0], ["Mg", "8g", 0.3264, 0, 0.5], ["Mg", "8i", 0.2163, 0.2163, 0.0691], ["Mg", "16j", 0.0538, 0.2973, 0.8106], ["Ru", "8i", 0.1627, 0.1627, 0.3353]], "relaxed_in": "r²SCAN", "starting_structure": "a calculated one from the Materials Project"}, "ground_state": {"method": "r²SCAN", "program": "our DFT code", "energy_above_hull_meV_per_atom": 0, "magnetic_order": "none"}, "notes_on_the_results": {"notes": ["Within 1.5 eV of the Fermi level the density of states, per eV and atom and averaged over about 0.1 eV, is highest (1.70) at +1.35 eV. Within 1.5 eV of the Fermi level it is lowest (0.28) at +0.45 eV.", "The rest of the states lies in shells that aren't named, such as most elements' outer s, or in no orbital, as between the atoms. At the Fermi level it is so large that the named shells are a poor description. Most metals' empty p shells aren't projected on, so their neighbours' counts and shares take in part of that weight."]}, "run_times": {"this_property": ["Our DFT code, r²SCAN single point with density of states (23 atoms, 5×5×5 k-mesh, 10×10×10 k-mesh for the density of states): 1.7 min on 16 vCPUs (AMD EPYC)."]}}